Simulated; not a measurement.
{"formula": "ZnBeS2", "space_group": "Pmn2_1", "property": "second-order optical susceptibility", "method": {"name": "r²SCAN perturbation theory to third order, for the electrons at low frequency with the ions held", "program": "The DFT code, with our own scripts for the figures over directions", "known_error": "In our tests on 17 crystals with gaps over 1.5 eV in r²SCAN, a main entry was typically 15% from the one measured with infrared light and at worst 3 times it, in NaNO₂, and small entries were far rougher."}, "notes": ["The response has local fields but no excitons, and keeps r²SCAN's own gap, which is about 3.3 eV on its k-mesh, though a mesh can miss the band edges.", "d is half of χ⁽²⁾, in Voigt's notation with x, y and z along a, b and c. Symmetry, and Kleinman's at low frequency, gives the entries that aren't listed, and all change sign in the inverted crystal.", "A powder's d is Kurtz and Perry's root mean square over orientations, which ignores phase matching. The largest d is a size, without its sign.", "A direction in square brackets is a lattice vector's.", "The remaining notes are on the crystal's structure and ground state.", "The gap in r²SCAN is typically 20 to 30% too narrow, by our tests."], "structure": {"cell": {"a": 3.614, "b": 7.277, "c": 5.126}, "sites": [["Zn", "2a", 0, 0.1368, 0], ["Be", "2a", 0, 0.6152, 0.0033], ["S", "2a", 0, 0.393, 0.2715], ["S", "2a", 0, 0.859, 0.2216]], "relaxed_in": "r²SCAN", "starting_structure": "a calculated one from the Alexandria database"}, "values": {"powder_d_pm_per_V": 4.76, "largest_d_with_pump_and_harmonic_polarised_alike_pm_per_V": 6.91, "light_polarised_for_that_d": "along [011]", "d_pm_per_V": {"d32": 5.99, "d31": -5.24, "d33": -0.05}, "refractive_indices_for_light_polarised": {"along a": 2.269, "along b": 2.304, "along c": 2.279}, "miller_ratio_pm_per_V": 0.064}, "ground_state": {"method": "r²SCAN", "program": "dft", "energy_above_hull_meV_per_atom": 25, "magnetic_order": "none"}, "notes_on_the_results": {"notes": ["Miller's ratio is the powder's d over the cube of the mean linear susceptibility. The run bounds its own numerical error at 0.01 pm/V in an entry of d."]}, "run_times": {"this_property": ["r²SCAN DFPT Raman tensors and χ⁽²⁾ with their ground state (8 atoms, 45 k-points, 350-point k-mesh for the density and further k-points of its own for the field's response): 92 s on 16 vCPUs (Intel Xeon)."]}}